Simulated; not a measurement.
{"formula": "SrBiTeO6", "space_group": "P-31c", "property": "orbital make-up of the electronic states", "method": {"name": "r²SCAN, with Löwdin's projections of the states", "program": "our DFT code", "known_error": "In our tests on 61 crystals, our DFT code and VASP agreed within 0.05 eV on a centre and 1 point on a share nine times in ten, but another choice of orbitals often changes a share by 10 to 60% of itself, and typically moves a centre by 0.1 eV, or by 0.3 for an early metal's d and 0.7 for a metal's p."}, "notes": ["Our DFT code projects the states on free atoms' orbitals, made orthogonal by Löwdin's method, and our own script averages over energy, so counts and shares are approximate.", "A shell's centre is the mean energy of the middle 80% of its filled states, over all its element's atoms, and its marks are the means around their 10% and 90% points. Its count includes its share of the bonds, so a formally empty shell has one too.", "What a shell has below the lowest energy that is counted, as in the 2s bands of N, O and F, is left out, so its count can be short.", "Energies are from the valence-band top, and states are counted down to −12 eV, or −17 for Bi 6s and Te 5s. A shell may have gaps between its marks, so its centre is a mean and needn't be a level. Weight in a distant band can pull a mark far out, and the centre too.", "The shares of the highest filled and the lowest empty state are means over any states that are degenerate with them. Those within 0.3 eV can differ, since a flatter band nearby can outweigh that state.", "The rest of the states lies in shells that aren't named, such as most elements' outer s, or in no orbital, as between the atoms. Most metals' empty p shells aren't projected on, so their neighbours' counts and shares take in part of that weight.", "The empty d shell of Sr is projected on for the shares, and not for the counts.", "The d shell of Sr is wide enough to take in part of the neighbours' states, so its weight in the filled states can be too high.", "These states are calculated without spin–orbit coupling, which would split Bi 6p and Te 5p.", "The remaining notes are on the crystal's structure and ground state.", "r²SCAN can choose the wrong magnetic order, or give one to a crystal that really has none.", "By the formula's charges, its Bi or Te has a partly filled s shell, so in the real crystal those ions may split into two valences, and have no moments. In our tests the lowest forms of BaBiO₃, SrBiO₃ and BiO₂ had two Bi sites and no moments."], "caution": "The crystal's structure or ground state is in some doubt; see the notes after the results.", "structure": {"cell": {"a": 5.583, "c": 10.432}, "sites": [["Sr", "2b", 0, 0, 0], ["Bi", "2c", "1/3", "2/3", 0.25], ["Te", "2d", "2/3", "1/3", 0.25], ["O", "12i", 0.0405, 0.3911, 0.6432]], "relaxed_in": "r²SCAN", "starting_structure": "a calculated one from the Alexandria database"}, "values": {"filled_shells": {"Bi 6s": {"electrons_per_atom": 1.5, "centre_eV": -8.98, "lower_mark_eV": -11.3, "upper_mark_eV": -0.3}, "Bi 6p": {"electrons_per_atom": 1.2, "centre_eV": -4.8, "lower_mark_eV": -6.5, "upper_mark_eV": -3.2}, "Te 5s": {"electrons_per_atom": 0.7, "centre_eV": -10.27, "lower_mark_eV": -11.4, "upper_mark_eV": -8.9}, "Te 5p": {"electrons_per_atom": 1.2, "centre_eV": -6.17, "lower_mark_eV": -6.5, "upper_mark_eV": -5.3}, "O 2p": {"electrons_per_atom": 5.0, "centre_eV": -3.29, "lower_mark_eV": -6.6, "upper_mark_eV": -1.7}}, "shares_within_0.3_eV_of_the_valence_band_top_percent": {"O 2p": 68, "Bi 6s": 25, "Sr 4d": 1, "the rest": 5}, "shares_within_0.3_eV_of_the_conduction_band_bottom_percent": {"O 2p": 67, "Bi 6s": 26, "Sr 4d": 2, "Te 5s": 1, "the rest": 5}, "shares_of_the_highest_filled_state_percent": {"O 2p": 69, "Bi 6s": 27, "Sr 4d": 1, "the rest": 3}, "shares_of_the_lowest_empty_state_percent": {"O 2p": 66, "Bi 6s": 22, "Te 5s": 2, "Sr 4d": 1, "the rest": 10}}, "ground_state": {"method": "r²SCAN", "program": "our DFT code", "energy_above_hull_meV_per_atom": 66, "magnetic_order": "antiferromagnetic"}, "notes_on_the_results": {"notes": ["The remaining notes are on the crystal's structure and ground state.", "Each spin is spread over several atoms or lies between them. The spin density's absolute value adds up to 0.98 μB per formula unit, and the moments within atomic spheres, without their signs, to 0.76. The state that counts as parallel spins has a net moment of 0.92 μB per formula unit.", "The ground state's band edges weren't searched for again with spin–orbit coupling, so its gap with that may be too wide.", "In r²SCAN, a gap as narrow as this crystal's is often half the real one, or less."]}, "run_times": {"this_property": ["Our DFT code, r²SCAN single point with density of states, 2 runs (36 atoms, 54 k-points, 360-point k-mesh for the density of states, spin-polarised): 3.8 to 4.6 min each on 16 vCPUs (Intel Xeon).", "Of these, the runs added for the analysis of the shells (methods run: r²SCAN) used 61 vCPU-minutes.", "A calculation may also rest on runs that weren't added for it."]}}